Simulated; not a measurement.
{"formula": "RbPdInCl6", "space_group": "P312", "property": "refractive index and optical absorption", "method": {"name": "r²SCAN+rVV10 by independent particles, moved to HSE06's gap, without excitons, local fields, phonons or spin–orbit coupling", "program": "dft", "known_error": "We have no test on magnets, and in our tests on 54 other crystals with direct gaps over 1.2 eV, it missed the refractive index measured below the gap by 3% on average."}, "notes": ["In a magnet one shift for all transitions is crude, and those within an ion's own shell, which colour many such crystals, are missing.", "Spin–orbit coupling, which is left out, may change the gap and this spectrum.", "The onsets share the error of HSE06's gap. In our one test on a magnet of a 4d or 5d metal HSE06's gap was about 2 eV wider than the measured one, and in 44 magnetic insulators of 3d metals it missed by 0.7 eV on average.", "The remaining notes are on the crystal's structure and ground state.", "Without a U, the gap in r²SCAN+rVV10 of a compound with moments on an open d shell can be several times too narrow.", "r²SCAN+rVV10 can choose the wrong magnetic order, or give one to a crystal that really has none."], "caution": "Some of these results are doubtful; see the notes after them.", "values": {"refractive_index_at_long_wavelengths": 1.77, "electronic_permittivity": 3.13, "refractive_index_at_589_nm": 1.82, "refractive_index_at_589_nm_by_polarisation": {"across c": 1.83, "along c": 1.78}, "birefringence_at_long_wavelengths": 0.039, "birefringence_at_589_nm": 0.052, "abbe_number": 18, "onset_of_direct_absorption_at_1_per_μm_eV": 2.8, "onset_above_band_gap_eV": 0.04, "onset_of_direct_absorption_at_10_per_μm_eV": 4.32, "direct_absorption_at_589_nm_per_μm": 0, "efficiency_of_an_ideal_solar_cell_0.5_μm_thick_by_direct_absorption_percent": 2.7}, "structure": {"cell": {"a": 6.497, "c": 7.281}, "sites": [["Rb", "1a", 0, 0, 0], ["Pd", "1d", "1/3", "2/3", 0.5], ["In", "1f", "2/3", "1/3", 0.5], ["Cl", "6l", 0.001, 0.3644, 0.6975]], "relaxed_in": "r²SCAN+rVV10", "starting_structure": "a calculated one from the Alexandria database"}, "ground_state": {"method": "r²SCAN+rVV10", "program": "dft", "energy_above_hull_meV_per_atom": 49, "magnetic_order": "antiferromagnetic", "kind_of_order_is_decided_in_this_method": false}, "notes_on_the_results": {"notes": ["Every transition is moved up by 1.21 eV, which makes the least direct gap 2.79 eV, as in HSE06. The band gap in HSE06 is 2.76 eV, and without phonons nothing is absorbed between the two.", "The transition across r²SCAN+rVV10's least direct gap is forbidden or nearly so: its Kane energy 2|p|²/m is under 0.01 eV. No transition at that point up to 3.0 eV higher has a mean Kane energy of 1 eV.", "The polarisations' onsets lie close together: their spread, from where one reaches 1 per μm to where all do, is 0.06 eV.", "Up to 10 eV, the mean ε₂, smoothed by 0.1 eV, has 5 peaks, of which the lowest in energy and the most prominent are 0.50 at 3.7 eV, 2.2 at 5.0 eV, 1.9 at 7.2 eV and 2.9 at 8.8 eV.", "Sunlight (AM1.5G) offers 3.4 mA/cm² above the band gap of 2.76 eV, of which a film 500 nm thick on a mirror, with no reflection at its front, absorbs 1.2. With only the radiative loss of a perfect absorber with that gap, a film's efficiency would be 2.7%.", "The order of its spins splits polarisations that the given structure makes alike, so the spread of the onsets is unsure, and the birefringence may owe something to that order.", "The remaining notes are on the crystal's structure and ground state.", "The magnetic order is undecided, since the lowest states are too close to rank with confidence.", "The gap depends on the order: in r²SCAN+rVV10 and on the same k-points, another state, with a net moment of 2.0 μB per formula unit, has a gap that is 0.10 eV narrower."]}, "run_times": {"this_property": ["HSE06 single point with band energies (18 atoms, 18 k-points, bands at 9 k-points, spin-polarised): 62 s on 32 vCPUs (AMD EPYC).", "r²SCAN+rVV10 single point with independent-particle optics (18 atoms, 90 k-points, 186 bands, k·p interpolation between the k-points, spin-polarised): 75 s on 16 vCPUs (AMD EPYC).", "r²SCAN+rVV10 single point with independent-particle optics (18 atoms, 90 k-points, 1 k-point for the optics, 44 empty bands, spin-polarised): 39 s on 16 vCPUs (AMD EPYC).", "Together these used 63 vCPU-minutes."]}}